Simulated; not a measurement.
{"formula": "Rh2O3", "space_group": "R-3c", "property": "an insulator's quasiparticle gap, as photoemission measures it", "method": {"name": "a repeat of G₀W₀, starting from the crystal as relaxed in r²SCAN", "program": "VASP 6.6.1", "settings": {"start": "r²SCAN"}, "as_run": ["G₀W₀ was repeated only on a coarser k-mesh and with the smaller bases, with no estimate of the repeat's own error. The corrections for finer meshes and for the largest basis are our DFT code's in both results, and are unchecked."], "by_quantity": ["band gap, least direct gap: G₀W₀ from r²SCAN"], "the_first_calculation_in_general": "One step of many-body perturbation theory corrects a starting functional's band edges for screened exchange and correlation. Excitons, phonons and spin–orbit coupling, which usually lower absorption edges, are left out. Started from r²SCAN it averaged 0.1 eV above 24 simple solids' measured gaps, and started from HSE06 0.3, scattering by 0.2. From r²SCAN, shallow filled d levels left gaps too narrow, by 1.4 eV in CuCl and 0.5 in ZnO, probably partly because our basis is incomplete. Our DFT code calculates the quasiparticle levels. Our own scripts extrapolate them in plane waves and k-points, interpolate the corrections onto the crystal's denser bands, and for heavy atoms may estimate spin–orbit coupling from its effect in r²SCAN."}, "notes": ["VASP repeated G₀W₀ from r²SCAN on the ground state's structure, with its own PAW files, on 4 k-points. VASP also repeated the runs that extrapolate the basis, up to a cutoff of 260 eV in the screening, on a coarse mesh. The corrections for finer meshes and higher cutoffs are our DFT code's."], "caution": "Some of these results are doubtful; see the notes after them.", "values": {"band_gap_by_G₀W₀_from_r²SCAN_in_eV": 1.67, "least_direct_gap_by_G₀W₀_from_r²SCAN_in_eV": 1.84, "excess_of_the_least_direct_gap_over_the_band_gap_by_G₀W₀_from_r²SCAN_in_eV": 0.17}, "structure": {"cell": {"a": 5.139, "c": 13.879}, "sites": [["Rh", "12c", 0, 0, 0.151], ["O", "18e", 0.2998, 0, 0.25]], "relaxed_in": "r²SCAN", "starting_structure": "a calculated one from the Materials Project"}, "notes_on_the_results": {"notes": ["Band gap by G₀W₀: 1.67 eV with VASP's runs in place of those of our DFT code, against 1.62 from our DFT code alone. The least direct gap is 1.84 eV, against 1.80.", "G₀W₀ was repeated only on a coarser k-mesh and with the smaller bases, with no estimate of the repeat's own error. The corrections for finer meshes and for the largest basis are our DFT code's in both results, and are unchecked."]}, "run_times": {"this_calculation": ["VASP, G₀W₀@r²SCAN quasiparticle energies with their ground state, 3 runs (10 atoms, 4 k-points): from 51 s (288 bands, 100 eV screening cutoff) to 2.1 min (1,056 bands, 260 eV screening cutoff) on 16 vCPUs, summing to 4.0 min."]}}